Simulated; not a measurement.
{"formula": "EuIrGe2", "space_group": "Cmcm", "property": "Mössbauer parameters", "of": {"nucleus": "151Eu"}, "method": {"name": "r²SCAN", "program": "dft", "known_error": "In our tests its isomer shifts missed 26 measured ones by 1.3 mm/s on average, of a range of 14."}, "notes": ["The parameters are for atoms at rest. Velocities are for the γ ray of 21.54 keV. The coupling is eQVzz, for the ground level's tabulated quadrupole moment Q of +903 mb (Stone, IAEA, INDC(NDS)-0833, 2021).", "The isomer shift is against EuF₃, from the density at the nucleus by a straight line that is fitted to the measured shifts of 26 sites. It spreads the shifts of Eu(II) about half as widely again as they are measured. For Eu(III) it has held only in oxides and a fluoride. Beside Cl and Br, r²SCAN left that ion partly divalent, and its shift 4 mm/s too low. We haven't compared this nucleus's calculated couplings with measured ones.", "Spin–orbit coupling is left out, which can move the gradients at and beside Eu and Ir. In our tests it moved some heavy elements' by next to nothing, and Bi's in Bi₂Se₃ by over half.", "The gradients are those of the magnetic state, whose order, uneven filling of the orbitals or slight distortion can give a site a gradient or an asymmetry that the structure's symmetry forbids.", "In a metal, Eu that is really trivalent or of intermediate valence can come out too nearly divalent, with a shift that is several mm/s too low.", "The remaining notes are on the crystal's structure and ground state.", "r²SCAN puts Eu's filled 4f levels too high, which narrows the gap of a compound of divalent Eu or closes it, and its volume can be 5% too small. It also binds trivalent Eu too weakly, by about 0.6 eV for each Eu atom beyond its usual error, in our test against measurement.", "r²SCAN can choose the wrong magnetic order in a metal."], "values": {"sites": {"Eu": {"isomer_shift_mm_per_s": -9.1, "quadrupole_coupling_mm_per_s": 6.35, "Vzz_1e21_V_per_m2": 5.05, "asymmetry": 0.17, "Vzz_axis": "along b"}}}, "structure": {"cell": {"a": 4.43, "b": 17.299, "c": 4.281}, "sites": [["Eu", "4c", 0, 0.1068, 0.25], ["Ir", "4c", 0, 0.3199, 0.25], ["Ge", "4c", 0, 0.4588, 0.25], ["Ge", "4c", 0, 0.7518, 0.25]], "relaxed_in": "r²SCAN", "starting_structure": "a calculated one from the Materials Project"}, "ground_state": {"method": "r²SCAN", "program": "dft", "energy_above_hull_meV_per_atom": 0, "magnetic_order": "antiferromagnetic"}, "notes_on_the_results": {"notes": ["No hyperfine field is given, since in our tests at Eu and Gd its contact part was 3 to 8 times the whole measured field."]}, "run_times": {"this_property": ["r²SCAN single point with electric field gradients, 2 runs (16 atoms, spin-polarised): 48 s (294 k-points) and 79 s (560 k-points) on 16 vCPUs (AMD EPYC)."]}}